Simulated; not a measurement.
{"formula": "Ba2SrTi3O9", "space_group": "Cmm2", "property": "relaxed structure and formation energy", "method": {"name": "r²SCAN", "program": "dft", "known_error": "On oxides and halides in our tests, it missed measured formation enthalpies by 0.07 eV per atom and volumes by 1% on average. Its competing phases and elements may have used one too. Put on one zero, their energies agreed within 0.13 meV per atom in nine of ten, but about one magnetic run in fifty ended in another state."}, "notes": ["A learned potential took the relaxation's first steps, and DFT finished it. No distortion of lower symmetry was looked for, except any that an order of spins or orbitals brings, so the crystal may be unstable against one.", "The hull is built from a list of measured and predicted phases of these elements, in the same method. Most of those were relaxed by a learned potential and then loosely by DFT, which in a few left the potential's cell as it was.", "In our tests the cohesive energies of 22 transition metals missed by 0.4 eV per atom on average, and a compound carries its elements' errors in proportion.", "A label such as Ti1 counts that element's sites, in the structure's order.", "The formation energy is relative to bcc Ba, fcc Sr (ferromagnetic in r²SCAN, unlike the real metal; the moments lower that metal by about 8 meV per Sr atom), ω-Ti (lower in r²SCAN than its usual form) and O₂ molecules.", "Our list of phases has no other structure of this formula, so none was compared.", "The relaxed crystal is itself among the listed phases, one from the Materials Project.", "The gap in r²SCAN is typically 20 to 30% too narrow, by our tests."], "values": {"formation_energy_eV_per_atom": -3.418, "energy_above_hull_meV_per_atom": 6, "cohesive_energy_eV_per_atom": 6.45, "band_gap_eV": 2.24, "gap_is_direct": false, "least_direct_gap_eV": 2.55, "density_g_per_cm3": 5.7, "volume_Å3_per_atom": 12.61, "magnetic_order": "none", "dimensions_of_bonding": 3, "is_polar": true, "nearest_neighbours_Å": {"Ti–O": 1.84, "Sr–O": 2.71, "Ba–O": 2.78}, "neighbours": {"Ba": "12 O at 2.78 to 2.91 Å [BaO₁₂ cuboctahedron]", "Sr": "12 O at 2.71 to 2.90 Å [SrO₁₂ cuboctahedron]", "Ti1 and Ti2": "6 O at 1.84 to 2.20 Å [TiO₆ octahedron, uneven bonds, angles 85 to 94°]", "O1": "2 Ti at 1.84 and 2.20 Å (180° apart), 2 Ba at 2.80 Å and 2 Sr at 2.80 Å", "O2": "2 Ti at 2.00 Å (173° apart) and 4 Ba (2 at 2.78 and 2 at 2.87 Å)", "O3": "2 Ti at 1.84 and 2.20 Å (178° apart), 1 Sr at 2.73 Å and 3 Ba (2 at 2.80 and 1 at 2.85 Å)", "O4": "2 Ti at 1.97 and 1.98 Å (171° apart), 2 Sr at 2.71 and 2.90 Å and 2 Ba at 2.79 and 2.91 Å"}, "shortest_distances_of_other_pairs_Å": {"Sr–Ti": 3.41, "Ba–Ti": 3.41, "Ti–Ti": 3.93, "Ba–Ba": 3.94, "Ba–Sr": 3.96}, "lowest_mixture_of_other_formulas": [{"formula": "BaTiO3", "space_group": "R3m", "share_of_atoms": 0.667, "formation_energy_eV_per_atom": -3.408, "structure_is_from": "the Materials Project"}, {"formula": "SrTiO3", "space_group": "I4/mcm", "share_of_atoms": 0.333, "formation_energy_eV_per_atom": -3.454, "structure_is_from": "the Materials Project"}], "energy_above_that_mixture_meV_per_atom": 6}, "structure": {"cell": {"a": 5.593, "b": 16.755, "c": 4.038}, "sites": [["Ba", "4e", 0, 0.333, 0], ["Sr", "2a", 0, 0, 0.0118], ["Ti", "2b", 0, 0.5, 0.5161], ["Ti", "4e", 0, 0.1647, 0.5159], ["O", "2b", 0, 0.5, 0.971], ["O", "4c", 0.25, 0.25, 0.4844], ["O", "4e", 0, 0.1629, 0.9717], ["O", "8f", 0.2469, 0.0817, 0.4788]], "relaxed_in": "r²SCAN", "before_relaxation": {"source": "a calculated one from the Materials Project", "space_group": "Cmm2", "cell": {"a": 5.644, "b": 16.91, "c": 4.098}, "sites": [["Ba", "4e", 0, 0.333, 0], ["Sr", "2a", 0, 0, 0.0098], ["Ti", "2b", 0, 0.5, 0.5193], ["Ti", "4e", 0, 0.1647, 0.5188], ["O", "2b", 0, 0.5, 0.9694], ["O", "4c", 0.25, 0.25, 0.4832], ["O", "4e", 0, 0.1626, 0.9695], ["O", "8f", 0.247, 0.0817, 0.478]]}}, "notes_on_the_results": {"notes": ["Through its 12 O, Ba shares faces with 4 Ba, 2 Sr and 8 Ti, and corners with 7 Ba and 5 Sr. Through its 12 O, Sr shares faces with 4 Ba, 2 Sr and 8 Ti, and corners with 10 Ba and 2 Sr. Through its 6 O, Ti1 shares faces with 4 Ba and 4 Sr, and corners with 6 Ti (Ti–O–Ti 171 to 180°). Through its 6 O, Ti2 shares faces with 6 Ba and 2 Sr, and corners with 6 Ti (Ti–O–Ti 171 to 178°).", "No moments survive from a start with parallel spins.", "The band gap is indirect, from the zone-boundary point k = (0, 1, 0.5) to Γ. The least direct gap lies at a point near k = (0, 0.22, 0). Here k is in the reciprocal axes of the conventional cell."]}, "run_times": {"relaxation_and_ground_state": ["r²SCAN single point, 2 runs (15 atoms): 28 s (224 k-points) and 31 s (48 k-points, spin-polarised) on 4 vCPUs.", "r²SCAN relaxation (15 atoms, 48 k-points, 6 steps): 49 s on 4 vCPUs (Intel Xeon).", "r²SCAN single point with band energies (15 atoms, 48 k-points, bands at 83 k-points): 8 s on 16 vCPUs (AMD EPYC).", "r²SCAN single point with band energies, 2 runs (15 atoms, 48 k-points): 15 s (bands at 7 k-points) and 20 s (bands at 47 k-points) on 4 vCPUs (Intel Xeon 6975P-C).", "Together these used 12 vCPU-minutes."]}}